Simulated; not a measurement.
{"property": "core-level binding energies and their shifts (XPS)", "molecule": "PH2(tBu)", "molecule_name": "(tert-butyl)phosphine", "structure_from": "One conformer of a single free molecule, which r²SCAN+rVV10 in our DFT code relaxed from the learned potential OrbMol's. Some such vapours are largely dimers, and some of these compounds may never have been made.", "series": ["Core levels of compounds of P, as free molecules, changing the ligands"], "definition": "A binding energy is the energy that takes one electron out of that atom's core shell, with the other electrons relaxed and the nuclei held, as in the main line of an X-ray photoelectron spectrum (XPS). It counts from the vacuum level. A shift is this line less the other, so that a positive one is a higher binding energy. Its initial-state part is the change in the depth of the shell's Kohn–Sham level without a hole, and its final-state part is the rest, which is negative where the hole is better screened. Satellites, multiplets and vibrations are left out.", "method": "Plane-wave PAW DFT in VASP 6.6.1, in r²SCAN, HSE06, RPBE and PBEsol, all on that one structure, with a cutoff of 450 eV, real-space projectors, Gaussian smearing of 0.05 eV and a cube 15 Å wide, with the Coulomb kernel cut off. The PAW files are P_GW, H and C. Each energy is the difference of two self-consistent total energies, with and without the hole (ΔSCF). The hole is spherical and has no spin, and the rest of the core is frozen. The runs have no spin. The electron leaves the molecule. With a hole the bands' fillings are held, with few or no empty bands, so VASP's warnings of too few bands and of their order are expected. The energy is minimised until a step gains under 3 meV, or for at most 40 steps (twice, if those still gain over 30), in PBEsol from the ground state's orbitals, and then in each other functional from the last one's. That aims at the state which grows out of the ground state, though where the hole pulls an empty level down, electrons can drift into it. Charges are Bader's, from critic2, and count the hole's own. They're only a rough guide to a shift, since a hole makes its atom's basin swell, and the border between two atoms of one element moves easily.", "scale": "The calculation gives only differences, so each functional is made to match one measured line of each element, which no shift depends on: P 2p3/2 at 137.04 eV in PH3 gas (our estimate from the 136.87 eV of Perry et al., 1974, on a later calibration); C 1s at 290.84 eV in CH4 gas (as given by Wang and Chong, 2025).", "known_errors": "Our lab check was on free molecules. r²SCAN missed 90 measured shifts between two gases or two atoms of one by 0.14 eV on average, or 7% of their mean size (HSE06 by 0.16 eV, RPBE by 0.21 eV and PBEsol by 0.17 eV), and by 0.8 at most, and had the right sign in 86 of the 86 of 0.2 eV or more. That met our own marks. On the molecules by which we chose the PAW files, r²SCAN's shifts differed on average from those of all-electron PySCF, whose whole core relaxes, by 0.25 eV for P (7%; 6 molecules; 0.10 eV in the final-state part alone) and 0.05 eV for C (1%; 10 molecules; 0.03 eV in the final-state part alone). A line also depends on its structure: bonds 0.02 Å shorter moved one molecule's Hf 4f by 0.22 eV.", "second_code": "PySCF repeated the shifts on the same structures, also with a spherical hole that has no spin, but always in the line's own shell, and with the whole core relaxed. Its r²SCAN has all electrons, scalar relativity (X2C), and Dyall's triple-zeta basis, with its core functions on the hole's atom. That missed 84 of our check's measured shifts by 0.14 eV on average, or 7%, where VASP's r²SCAN missed them by 0.13. Its CCSD(T) correlates the valence of a Hartree–Fock state, in which our own script holds the hole as a fixed potential. It has no relativity, and def2-TZVP, which is uncontracted on the hole's atom. That missed 59 of our check's measured shifts by 0.07 eV on average, or 3%, where VASP's r²SCAN missed them by 0.10.", "lines": [{"line": "P 2p3/2", "atom": "P1", "which_is": "P bonded to 2 H and C", "atoms_like_it_with_itself": 1, "bond_lengths_ang": {"H": [1.42, 1.42], "C": [1.88]}, "binding_energy_eV": {"r²SCAN": 135.99, "HSE06": 136.02, "RPBE": 135.98, "PBEsol": 136.02}, "shifts": [{"from": "free PH3's P bonded to 3 H", "eV": {"r²SCAN": -1.05, "HSE06": -1.02, "RPBE": -1.06, "PBEsol": -1.02}, "initial-state_part_in_r²SCAN_eV": -0.37, "final-state_part_in_r²SCAN_eV": -0.68}], "that_shift_in_PySCF": {"eV": {"r²SCAN": -1.04, "CCSD(T)": -0.94}}, "in_r²SCAN": {"bader_charge_without_and_with_the_hole_e": [1.31, 0.36]}}, {"line": "C 1s", "atom": "C2", "which_is": "C bonded to 3 H and C", "atoms_like_it_with_itself": 3, "bond_lengths_ang": {"H": [1.09, 1.09, 1.09], "C": [1.53]}, "binding_energy_eV": {"r²SCAN": 290.52, "HSE06": 290.54, "RPBE": 290.49, "PBEsol": 290.56}, "shifts": [{"from": "free CH4's C bonded to 4 H", "eV": {"r²SCAN": -0.32, "HSE06": -0.3, "RPBE": -0.35, "PBEsol": -0.28}, "initial-state_part_in_r²SCAN_eV": 0.45, "final-state_part_in_r²SCAN_eV": -0.77}], "that_shift_in_PySCF": {"eV": {"r²SCAN": -0.32, "CCSD(T)": -0.28}}, "in_r²SCAN": {"bader_charge_without_and_with_the_hole_e": [-0.04, -1.08], "range_of_the_like_atoms'_initial-state_shifts_from_this_one_eV": [-0.06, 0.0]}}, {"line": "C 1s", "atom": "C3", "which_is": "C bonded to 3 C and P", "atoms_like_it_with_itself": 1, "bond_lengths_ang": {"C": [1.53, 1.53, 1.53], "P": [1.88]}, "binding_energy_eV": {"r²SCAN": 290.77, "HSE06": 290.82, "RPBE": 290.74, "PBEsol": 290.93}, "shifts": [{"from": "free CH4's C bonded to 4 H", "eV": {"r²SCAN": -0.07, "HSE06": -0.02, "RPBE": -0.1, "PBEsol": 0.09}, "initial-state_part_in_r²SCAN_eV": 1.33, "final-state_part_in_r²SCAN_eV": -1.4}], "that_shift_in_PySCF": {"eV": {"r²SCAN": -0.1, "CCSD(T)": -0.24}}, "in_r²SCAN": {"bader_charge_without_and_with_the_hole_e": [-0.37, -1.25]}}], "agreement_of_the_functionals": {"shifts_whose_sign_they_agree_on": 2, "shifts_whose_sign_they_disagree_on": 0, "other_shifts_within_0.1_eV_of_zero_in_one_or_more": 1, "their_mean_span": "0.10 eV, or 22% of the shifts' mean size"}, "structure": {"about": "In Å. The atoms with lines are numbered.", "atoms": ["P1 0.00 0.00 0.00", "C2 -2.34 1.16 -0.87", "C3 -0.90 1.56 -0.54", "H -0.60 -0.12 1.28", "H 1.16 0.63 0.52", "C -0.89 2.64 0.53", "C -0.20 2.07 -1.80", "H -1.43 3.53 0.18", "H -1.39 2.30 1.45", "H 0.12 2.94 0.79", "H -0.72 2.95 -2.18", "H -0.19 1.32 -2.59", "H 0.83 2.36 -1.60", "H -2.37 0.39 -1.64", "H -2.86 0.78 0.01", "H -2.89 2.03 -1.24"]}, "run_times": ["a molecule's ground state and core hole in PySCF, in r²SCAN, 3 runs (16 atoms): 132 to 154 s each on 16 vCPUs (AMD EPYC, Intel Xeon).", "a molecule's ground state and core hole in PySCF, in CCSD(T), 3 runs (16 atoms): 731 to 1,056 s each on 16 vCPUs (AMD EPYC, Intel Xeon)."]}